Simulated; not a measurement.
{"formula": "VF5", "space_group": "Pnma", "property": "surface energy and band edges", "of": {"face": "(0 0 1)", "termination": "half a plane of F, with F at 0.45 Å beneath it as cut"}, "method": {"name": "r²SCAN+rVV10 on a slab, with HSE06 for the band edges that are marked so", "program": "dft", "known_error": "In our tests on ten faces, ionisation energies were on average 0.4 eV off in HSE06 and 0.8 in r²SCAN, and up to 1.1 and 1.7 too low (MgO), and seven faces' affinities 0.3 and 0.4 eV off on average, and up to 0.9 and 1.2; the surface energy is untested."}, "notes": ["Layers, chains or molecules can stay where the learned potential left them, with forces under the limit, so the outer atoms' moves are unsure.", "The cut leaves half of one plane on each side, and a face that ends in a whole plane can have very different values.", "The cut breaks no bond between nearest neighbours.", "The slab is bare and stoichiometric. A learned potential (PET-OMat) chose its cut and starting positions, from which r²SCAN+rVV10 relaxed it, with its middle held. A reconstruction may have been missed.", "The remaining notes are on the crystal's structure and ground state.", "The gap of a halide in r²SCAN+rVV10 is typically 25 to 35% too narrow, by our tests."], "structure": {"cell": {"a": 7.327, "b": 5.378, "c": 15.786}, "sites": [["V", "4c", 0.045, 0.25, 0.1419], ["V", "4c", 0.1016, 0.25, 0.6206], ["F", "4c", 0.0152, 0.25, 0.7223], ["F", "4c", 0.0244, 0.25, 0.2509], ["F", "4c", 0.1507, 0.25, 0.0439], ["F", "4c", 0.2578, 0.25, 0.538], ["F", "8d", 0.0307, 0.5141, 0.4167], ["F", "8d", 0.1035, 0.5144, 0.8777], ["F", "8d", 0.233, 0.5007, 0.1686]], "relaxed_in": "r²SCAN+rVV10", "starting_structure": "a measured one from the Crystallography Open Database", "slab": {"atoms": 96, "thickness_A": 31.6, "surface_cell": {"a": 5.38, "b": 7.33, "gamma": 90.0}}}, "values": {"surface_energy_J_per_m2": 0.12, "ionisation_energy_eV": 10.85, "electron_affinity_eV": 7.58, "ionisation_energy_hse06_eV": 12.02, "electron_affinity_hse06_eV": 7.24, "gap_at_face_eV": 3.27, "tensile_surface_stress_averaged_over_directions_N_per_m": 0.0, "outer_atoms_move_out_from_slab_middle_A": {"F": -0.16}}, "ground_state": {"method": "r²SCAN+rVV10", "program": "dft", "energy_above_hull_meV_per_atom": 0, "magnetic_order": "none"}, "notes_on_the_results": {"notes": ["Another cut of this face gives 0.098 J/m².", "The remaining notes are on the crystal's structure and ground state.", "Its volume ends 9% smaller than in the measured structure from which it began. The calculation leaves out thermal and zero-point expansion."]}, "run_times": {"this_property": ["The learned potential PET-OMat, first guess at the structure, which DFT may not use (48 atoms): 15 s on 4 vCPUs (AMD EPYC).", "The learned potential PET-OMat, screening and relaxations of candidate slabs, 4 runs: from 6.2 min (at most 128 atoms, 1 face) to 20 min (at most 200 atoms, 9 faces) on 16 vCPUs (AMD EPYC), summing to 41 min.", "r²SCAN+rVV10 relaxation in a fixed cell, 8 runs (cell with vacuum): from 19 s (48 atoms, 9 k-points, 7 steps) to 1.8 min (144 atoms, 6 k-points, 10 steps) on 16 vCPUs (AMD EPYC), summing to 7.7 min.", "r²SCAN+rVV10 single point, 14 runs: from 9 s (48 atoms, 6 k-points, cell with vacuum) to 89 s (144 atoms, 8 k-points, cell with vacuum) on 16 vCPUs, summing to 6.8 min.", "r²SCAN+rVV10 single point (48 atoms, 6 k-points, cell with vacuum): 33 s on 4 vCPUs (AMD EPYC).", "r²SCAN+rVV10 single point with band energies, 5 runs: from 12 s (48 atoms, 18 k-points, bands at 1 k-point) to 2.8 min (144 atoms, 8 k-points, bands at 18 k-points, cell with vacuum) on 16 vCPUs (AMD EPYC), summing to 7.8 min.", "r²SCAN+rVV10 single point with band energies (48 atoms, 8 k-points, bands at 1 k-point): 21 s on 4 vCPUs (AMD EPYC).", "HSE06 single point with band energies (48 atoms, 8 k-points, bands at 1 k-point): 29 s on 16 vCPUs (AMD EPYC).", "HSE06 single point, 4 runs (cell with vacuum): from 52 s (48 atoms, 6 k-points) to 1.9 min (96 atoms, 3 k-points) on 16 vCPUs, summing to 5.5 min.", "Together these used 19 vCPU-hours.", "These runs were for 4 cuts of its faces together."]}}